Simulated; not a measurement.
{"formula": "Cu8Zn", "space_group": "I4/mmm", "property": "electric field gradients and quadrupole couplings", "method": {"name": "r²SCAN", "program": "dft", "known_error": "In our tests on 74 crystals, 83 quadrupole couplings of various elements lay typically 10% from the measured ones, and within 25% four times in five, though small ones can be far off."}, "notes": ["The gradients are for atoms at rest. Vzz is the tensor's principal value of largest size. A coupling is the size of eQVzz/h, for the isotope's tabulated quadrupole moment Q (Stone, IAEA, INDC(NDS)-0833, 2021). A site's number counts its element's sites in the structure's order."], "caution": "Some of these results are doubtful; see the notes after them.", "values": {"sites": {"Cu1": {"Vzz_1e21_V_per_m2": -0.93, "asymmetry": 0.01, "Vzz_axis": "at right angles to c", "isotope": "63Cu", "quadrupole_coupling_size_MHz": 4.93, "highest_NQR_line_MHz": 2.46}, "Cu2": {"Vzz_1e21_V_per_m2": 0.85, "asymmetry": 0.18, "Vzz_axis": "at right angles to c (along its bonds to Cu and Zn)", "isotope": "63Cu", "quadrupole_coupling_size_MHz": 4.51, "highest_NQR_line_MHz": 2.27}, "Zn": {"Vzz_1e21_V_per_m2": -0.1, "asymmetry": 0.0, "isotope": "67Zn", "quadrupole_coupling_size_MHz": 0.296, "highest_NQR_line_MHz": 0.089}}}, "structure": {"cell": {"a": 7.625, "c": 3.606}, "sites": [["Cu", "8h", 0.3322, 0.3322, 0], ["Cu", "8i", 0.3348, 0, 0], ["Zn", "2a", 0, 0, 0]], "relaxed_in": "r²SCAN", "starting_structure": "a calculated one from the Alexandria database"}, "ground_state": {"method": "r²SCAN", "program": "dft", "energy_above_hull_meV_per_atom": 0, "magnetic_order": "none"}, "notes_on_the_results": {"notes": ["By Löwdin's projections, Cu1's d orbitals hold 9.81 electrons, and dxy + dx²−y² − (dxz + dyz)/2 − dz² is 0.00, with z along the axis of Vzz; Cu2's d orbitals hold 9.81 electrons, and dxy + dx²−y² − (dxz + dyz)/2 − dz² is 0.00, with z along the axis of Vzz. These counts move charge from anions to cations, so they compare only between sites with like neighbours, and to about 0.03 electron. A positive imbalance makes Vzz more positive, but uneven p orbitals, which aren't counted, often outweigh it.", "At Zn, a coarser mesh of k-points may change the gradient by up to a quarter, or by 0.04 × 10²¹ V/m² where it is small."]}, "run_times": {"this_property": ["r²SCAN single point with electric field gradients, 2 runs (9 atoms): 13 s (2,187 k-points) and 22 s (3,993 k-points) on 16 vCPUs (AMD EPYC).", "r²SCAN single point (9 atoms, 1,029 k-points): 39 s on 4 vCPUs (AMD EPYC).", "Together these used 12 vCPU-minutes."]}}